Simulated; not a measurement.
{"formula": "C9H19B10N", "space_group": "P-1", "property": "orbital make-up of the electronic states", "method": {"name": "r²SCAN+rVV10, with Löwdin's projections of the states", "program": "our DFT code", "known_error": "In our tests on 61 crystals, our DFT code and VASP agreed within 0.05 eV on a centre and 1 point on a share nine times in ten, but another choice of orbitals often changes a share by 10 to 60% of itself, and typically moves a centre by 0.1 eV, or by 0.3 for an early metal's d and 0.7 for a metal's p."}, "notes": ["Our DFT code projects the states on free atoms' orbitals, made orthogonal by Löwdin's method, and our own script averages over energy, so counts and shares are approximate.", "A shell's centre is the mean energy of the middle 80% of its filled states, over all its element's atoms, and its marks are the means around their 10% and 90% points. Its count includes its share of the bonds, so a formally empty shell has one too.", "What a shell has below the lowest energy that is counted, as in the 2s bands of N, O and F, is left out, so its count can be short.", "Energies are from the valence-band top, and states are counted down to −12 eV. A shell may have gaps between its marks, so its centre is a mean and needn't be a level. Weight in a distant band can pull a mark far out, and the centre too.", "The shares of the highest filled and the lowest empty state are means over any states that are degenerate with them. Those within 0.3 eV can differ, since a flatter band nearby can outweigh that state.", "The rest of the states lies in shells that aren't named, such as most elements' outer s, or in no orbital, as between the atoms.", "The remaining notes are on the crystal's structure and ground state.", "In a crystal of molecules, the gap in r²SCAN+rVV10 was typically 35 to 45% narrower than by G₀W₀ in our tests."], "values": {"filled_shells": {"C 2p": {"electrons_per_atom": 2.8, "centre_eV": -4.49, "lower_mark_eV": -9.0, "upper_mark_eV": -0.6}, "H 1s": {"electrons_per_atom": 0.8, "centre_eV": -4.08, "lower_mark_eV": -8.1, "upper_mark_eV": -1.8}, "B 2p": {"electrons_per_atom": 2.2, "centre_eV": -3.53, "lower_mark_eV": -7.9, "upper_mark_eV": -1.6}, "N 2p": {"electrons_per_atom": 4.1, "centre_eV": -3.69, "lower_mark_eV": -7.9, "upper_mark_eV": -0.1}}, "shares_within_0.3_eV_of_the_valence_band_top_percent": {"C 2p": 47, "N 2p": 40, "B 2p": 5, "H 1s": 3, "the rest": 6}, "shares_within_0.3_eV_of_the_conduction_band_bottom_percent": {"C 2p": 75, "B 2p": 17, "H 1s": 1, "the rest": 6}, "shares_of_the_highest_filled_state_percent": {"C 2p": 52, "N 2p": 37, "B 2p": 5, "H 1s": 2, "the rest": 4}, "shares_of_the_lowest_empty_state_percent": {"C 2p": 73, "B 2p": 19, "H 1s": 1, "the rest": 6}}, "structure": {"cell": {"a": 7.218, "b": 7.684, "c": 12.451, "alpha": 81.73, "beta": 78.64, "gamma": 87.36}, "sites": [["C", "2i", 0.0368, 0.2618, 0.4219], ["C", "2i", 0.0418, 0.4994, 0.2722], ["C", "2i", 0.1293, 0.4342, 0.6736], ["C", "2i", 0.1316, 0.6713, 0.5232], ["C", "2i", 0.1233, 0.3476, 0.3196], ["C", "2i", 0.2147, 0.5211, 0.5707], ["C", "2i", 0.2204, 0.2701, 0.7218], ["C", "2i", 0.3026, 0.4439, 0.8887], ["C", "2i", 0.3148, 0.2724, 0.8378], ["H", "2i", 0.001, 0.0609, 0.6829], ["H", "2i", 0.0309, 0.7836, 0.106], ["H", "2i", 0.1012, 0.144, 0.459], ["H", "2i", 0.0812, 0.8244, 0.8915], ["H", "2i", 0.1114, 0.5642, 0.1924], ["H", "2i", 0.1985, 0.7359, 0.4428], ["H", "2i", 0.0773, 0.3849, 0.0137], ["H", "2i", 0.2321, 0.5439, 0.8383], ["H", "2i", 0.2554, 0.2965, 0.2765], ["H", "2i", 0.2639, 0.0688, 0.0135], ["H", "2i", 0.2799, 0.3488, 0.0517], ["H", "2i", 0.3094, 0.982, 0.342], ["H", "2i", 0.3455, 0.4696, 0.5268], ["H", "2i", 0.3462, 0.7964, 0.6694], ["H", "2i", 0.3671, 0.8093, 0.1272], ["H", "2i", 0.3729, 0.1742, 0.5415], ["H", "2i", 0.4473, 0.487, 0.8807], ["H", "2i", 0.4606, 0.5947, 0.3269], ["H", "2i", 0.4913, 0.1975, 0.1221], ["B", "2i", 0.1118, 0.1603, 0.8465], ["B", "2i", 0.1368, 0.0668, 0.722], ["B", "2i", 0.1839, 0.9382, 0.8438], ["B", "2i", 0.293, 0.0728, 0.9165], ["B", "2i", 0.3375, 0.9228, 0.715], ["B", "2i", 0.3564, 0.1363, 0.6385], ["B", "2i", 0.4331, 0.9269, 0.8352], ["B", "2i", 0.4614, 0.2724, 0.7125], ["B", "2i", 0.4609, 0.9486, 0.2918], ["B", "2i", 0.4885, 0.8576, 0.1669], ["N", "2i", 0.209, 0.4339, 1.0033]], "relaxed_in": "r²SCAN+rVV10", "starting_structure": "a measured one from the Crystallography Open Database"}, "ground_state": {"method": "r²SCAN+rVV10", "program": "our DFT code", "energy_above_hull_meV_per_atom": 174, "magnetic_order": "none"}, "notes_on_the_results": {"notes": ["The remaining notes are on the crystal's structure and ground state.", "Its volume ends 5% smaller than in the measured structure from which it began. The calculation leaves out thermal and zero-point expansion."]}, "run_times": {"this_property": ["Our DFT code, r²SCAN+rVV10 single point with density of states (78 atoms, 48 k-points, 320-point k-mesh for the density of states): 6.5 min on 16 vCPUs (AMD EPYC)."]}}